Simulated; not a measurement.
{"formula": "Hf2Au6Ga", "space_group": "C2/m", "property": "Mössbauer parameters", "of": {"nucleus": "197Au"}, "method": {"name": "r²SCAN", "program": "dft", "known_error": "Those of linear gold(I) were 11 to 38% too small, and those of square-planar gold(III) up to 1.9 mm/s off, most of all where the measured one is near zero."}, "notes": ["Spin–orbit coupling is left out, which can move the gradients at and beside Hf and Au. In our tests it moved some heavy elements' by next to nothing, and Bi's in Bi₂Se₃ by over half.", "Where the asymmetry is near 1, the signs and Vzz's axis say little.", "The line was fitted to shifts from −1.47 to +2.45 mm/s, so one outside that range may be further off."], "structure": {"cell": {"a": 4.983, "b": 15.109, "c": 4.958, "beta": 119.64}, "sites": [["Hf", "4g", 0, 0.1634, 0], ["Au", "4i", 0.329, 0, 0.1701], ["Au", "8j", 0.1668, 0.3346, 0.332], ["Ga", "2c", 0, 0, 0.5]], "relaxed_in": "r²SCAN", "starting_structure": "a calculated one from the Alexandria database"}, "values": {"sites": {"Au1": {"isomer_shift_mm_per_s": null, "quadrupole_splitting_mm_per_s": -1.12, "Vzz_1e21_V_per_m2": -9.85, "asymmetry": 0.68, "Vzz_axis": "along its bonds to Au and Ga"}, "Au2": {"isomer_shift_mm_per_s": null, "quadrupole_splitting_mm_per_s": 1.33, "Vzz_1e21_V_per_m2": 11.3, "asymmetry": 0.85, "Vzz_axis": "at 73° to its shortest bond (to Au)"}}}, "ground_state": {"method": "r²SCAN", "program": "dft", "energy_above_hull_meV_per_atom": 46, "magnetic_order": "none"}, "notes_on_the_results": {"notes": ["The parameters are for atoms at rest. Velocities are for the γ ray of 77.3 keV. The splitting has the sign of eQVzz, for the ground level's tabulated quadrupole moment Q of +547 mb (Stone, IAEA, INDC(NDS)-0833, 2021). A site's number counts its element's sites in the structure's order.", "At Au1 the isomer shift comes out as +2.70 mm/s.", "At Au2 the isomer shift comes out as +3.70 mm/s.", "By Löwdin's projections in the DFT code, Au1's d orbitals hold 9.62 electrons, and dxy + dx²−y² − (dxz + dyz)/2 − dz² is +0.02, with z along the axis of Vzz; Au2's d orbitals hold 9.57 electrons, and dxy + dx²−y² − (dxz + dyz)/2 − dz² is −0.05, with z along the axis of Vzz. These counts move charge from anions to cations, so they compare only between sites with like neighbours, and to about 0.03 electron. A positive imbalance makes Vzz more positive, but uneven p orbitals, which aren't counted, often outweigh it.", "The isomer shift is against a source in Pt, from the density at the nucleus by a straight line that is fitted to the measured shifts of 12 sites. It misses those by nearly a fifth of their range, so the shift isn't given as a value."]}, "run_times": {"this_property": ["r²SCAN single point with electric field gradients (9 atoms, 3,024 k-points): 4.4 min on 16 vCPUs (Intel Xeon).", "r²SCAN single point with electric field gradients on a coarser k-mesh as a check (9 atoms, 1,404 k-points): 55 s on 16 vCPUs (Intel Xeon).", "r²SCAN single point (9 atoms, 600 k-points): 15 s on 16 vCPUs (AMD EPYC).", "Together these used 89 vCPU-minutes."]}}